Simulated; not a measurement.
{"material": "amorphous SiO₂/largely crystalline HfO₂ with an oxide layer of 50% Ca and 50% Ga", "family": "dipole layers between amorphous silica and largely crystalline hafnia", "design": {"dopant": "Ca", "codopant": "Ga", "share": 50}, "added_cations_1e14_per_cm2": {"Ca": 3.63, "Ga": 3.63}, "method": "Learned potentials made this structure. NEP89 quenched the two films, and PET-MAD relaxed them, and then, with every mass set to 25 u, melted the middle of the stack at 5000 K, held it at 3200 K for 4.5 ps, cooled it to 1400 K in 9 ps and then to 100 K, and relaxed it. r²SCAN at 500 eV (PAW, Γ point, dipole correction) then relaxed it for up to 12 steps, towards 0.12 eV/Å. Atoms tagged 0 stayed where the potentials put them, and those tagged 2 moved as one body. The undoped stacks' and crystalline oxides' values were calculated beforehand in the DFT code, with the same PAW files. A threshold shift is the vacuum step of a blank, which is the same stack with a layer of HfO₂, less this stack's.", "check_against_measurements": "This method missed its check: for six elements, differences between mean shifts were 0.32 V off, where 0.25 was allowed and predicting no change gives 0.44. That supports a large change's direction, and not its size. The other quantities are unchecked. No measured shift was compared for Ca. No measured shift was compared for Ga.", "limits": "There is no silicon channel, gate metal or fixed charge, and the layer was put at the interface by hand. The potentials have no explicit long-range electrostatics. PET-MAD's energies favour large dipoles more than r²SCAN's do, so it probably exaggerates differences between layers. The slab's free faces can set its gap. The melt's height is fixed by an assumed volume for each oxide, which the added thickness mostly repeats.", "note": "This is one small glass. Its step scatters from glass to glass by 0.6 to 1.2 V, depending on the layer, so only the mean of many is a prediction. A state's shares are as the DFT code divides it among the atoms, and another division would give other shares.", "zero_of_the_shifts": "The blank only adds HfO₂ to HfO₂, which should shift nothing, yet its vacuum step lies 0.26 ± 0.05 V from that of the stack with no layer, for an unknown cause. So the zero of these shifts is unsure by about that much, and those from the blank were mostly more negative than the measured ones.", "threshold_shift_of_all_cells_V": {"mean": -0.454, "standard_error": 0.081, "cells": 127, "mean_from_the_stack_with_no_layer": -0.193}, "r2SCAN": {"vacuum_step_hafnia_less_silica_eV": -2.046, "slab_gap_eV": 3.573, "highest_filled_state_shares": {"O": 0.95, "Si": 0.04, "Hf": 0.0, "Ca": 0.01, "Ga": 0.0}, "lowest_empty_state_shares": {"O": 0.41, "Si": 0.0, "Hf": 0.55, "Ca": 0.0, "Ga": 0.04}, "threshold_shift_V": 0.991, "largest_force_left_eV_per_angstrom": 0.1, "dopants": {"Ca": {"effective_coordination_number": 4.72, "oxygen_bond_angstrom": 2.33, "share_of_its_oxygens_on_Si": 0.41, "share_of_its_oxygens_on_Hf": 0.65}, "Ga": {"effective_coordination_number": 3.93, "oxygen_bond_angstrom": 1.851, "share_of_its_oxygens_on_Si": 0.31, "share_of_its_oxygens_on_Hf": 0.62}}, "Si_O_Si_bridges": 44, "oxygens_on_one_Si": 9, "O_O_bonds": 0}, "structure_from_the_learned_potentials": {"cell_angstrom": [10.5, 10.5, 29.0], "elements": "O Si O O O Si Si Si Si O O Si O O Si O O Si O O O Si O O O O O Si Si Si O O O O O Si O Si O Si O O O Si Si O O O Si Si O O Si O Si O O O O O O Si O O Si O O O O O O Si Hf O O Hf O Hf O Hf O O Hf O Hf O O O O O Hf Hf Hf O O Hf O O O Hf O Hf O Hf O O O O Hf Hf Hf Hf O Hf O O O Hf O O O O O Hf O Hf O O O O Hf O O O O Hf O O O O O Hf O O O O O O Ca O Ca Ga Ca O O O O Ga Ca Ga Ga O", "tags": "000101101000011110101101111000110100010111000001100111101000011001010111222211211122221111112221221122221111221112222112212122111112211121222211111111111111111111", "positions_angstrom": [[9.705, 2.914, 5.503], [5.353, 4.503, 6.914], [2.316, 9.972, 6.027], [6.188, 3.437, 10.754], [0.91, 6.389, 7.843], [7.882, 3.503, 16.215], [6.826, 10.008, 11.204], [0.956, 6.766, 6.244], [0.091, 7.077, 11.213], [6.154, 0.969, 8.109], [7.594, 1.298, 5.941], [10.492, 2.656, 8.653], [0.578, 3.699, 7.557], [7.363, 8.688, 10.402], [4.824, 2.535, 11.153], [1.346, 7.21, 10.191], [2.003, 10.041, 10.641], [9.18, 1.547, 6.279], [5.471, 10.175, 10.301], [6.654, 5.392, 6.534], [1.349, 3.445, 11.876], [0.696, 10.037, 11.89], [1.204, 1.643, 9.031], [9.986, 0.449, 12.897], [3.58, 1.399, 14.761], [4.858, 1.398, 12.285], [9.266, 2.966, 12.254], [7.882, 5.614, 7.54], [3.874, 9.891, 6.564], [2.011, 6.292, 9.029], [10.443, 5.52, 11.827], [6.553, 6.161, 10.344], [5.508, 2.968, 6.396], [2.675, 5.662, 12.724], [10.183, 0.298, 5.93], [0.75, 9.684, 6.493], [4.953, 0.424, 5.861], [7.761, 7.263, 9.822], [9.308, 1.839, 7.878], [2.529, 4.525, 11.551], [10.229, 10.487, 10.518], [3.92, 3.752, 11.684], [0.666, 5.363, 5.421], [6.073, 1.426, 6.543], [3.725, 6.947, 6.726], [9.153, 5.271, 6.695], [5.13, 4.514, 8.535], [2.382, 4.991, 9.97], [10.335, 3.907, 11.474], [10.303, 4.247, 6.236], [4.221, 5.457, 6.269], [10.048, 3.566, 9.911], [0.994, 0.073, 9.486], [7.689, 1.564, 13.709], [6.337, 4.619, 9.663], [3.804, 10.355, 8.128], [7.792, 0.808, 11.255], [2.442, 7.147, 5.79], [4.506, 8.368, 6.489], [0.769, 9.697, 8.126], [0.193, 8.203, 6.027], [8.748, 1.415, 12.451], [6.478, 9.528, 12.702], [7.91, 7.113, 8.19], [4.909, 0.551, 9.078], [0.261, 8.399, 12.156], [7.689, 4.542, 8.761], [4.302, 1.897, 9.751], [3.37, 6.848, 8.323], [1.844, 0.044, 13.04], [9.227, 7.02, 10.359], [7.778, 0.983, 15.205], [0.914, 6.518, 23.141], [0.905, 2.515, 21.573], [0.913, 5.041, 21.757], [4.412, 1.264, 23.153], [2.665, 1.144, 19.635], [3.954, 8.277, 15.568], [2.663, 5.367, 23.573], [1.062, 2.544, 19.203], [1.334, 1.341, 17.493], [8.412, 10.014, 15.2], [6.161, 3.927, 22.047], [6.163, 0.115, 23.579], [0.91, 1.26, 23.152], [7.909, 10.294, 21.758], [1.198, 4.081, 17.837], [6.408, 1.138, 19.064], [2.582, 6.52, 15.96], [4.502, 3.618, 17.889], [4.658, 2.394, 16.026], [4.344, 2.262, 19.455], [7.912, 6.516, 23.143], [4.408, 7.764, 21.565], [0.912, 10.296, 21.751], [6.133, 5.032, 18.507], [2.66, 2.557, 23.527], [7.907, 2.517, 21.567], [6.334, 3.663, 15.72], [2.508, 10.279, 18.013], [6.164, 7.807, 23.521], [7.911, 1.265, 23.151], [4.412, 10.292, 21.764], [2.662, 3.925, 22.051], [9.726, 6.661, 19.268], [2.697, 8.923, 19.883], [0.689, 9.172, 18.074], [6.044, 8.917, 19.691], [6.161, 9.178, 22.049], [9.661, 9.181, 22.037], [6.026, 10.056, 17.713], [2.887, 5.1, 17.431], [5.966, 8.772, 15.909], [4.412, 6.511, 23.148], [2.655, 7.81, 23.518], [9.654, 2.561, 23.529], [7.907, 7.766, 21.558], [0.885, 7.716, 19.5], [2.774, 3.637, 19.893], [9.663, 5.372, 23.571], [4.411, 5.04, 21.758], [7.527, 6.33, 17.822], [9.662, 7.812, 23.508], [4.359, 7.595, 19.405], [4.408, 2.513, 21.568], [2.66, 9.178, 22.043], [7.959, 9.272, 17.983], [9.59, 1.236, 19.02], [4.297, 1.03, 17.614], [6.155, 3.594, 19.97], [7.852, 7.642, 19.39], [9.663, 0.117, 23.569], [6.162, 5.365, 23.571], [9.546, 8.991, 20.021], [6.107, 6.399, 19.935], [7.988, 2.352, 19.517], [2.657, 0.115, 23.572], [2.416, 6.531, 18.931], [7.911, 5.044, 21.756], [0.914, 7.766, 21.554], [6.158, 2.558, 23.522], [9.66, 3.929, 22.052], [4.283, 8.905, 17.811], [9.699, 3.607, 19.866], [8.672, 2.076, 16.036], [2.531, 9.637, 16.074], [7.373, 7.257, 13.752], [3.419, 4.052, 15.612], [5.459, 7.39, 12.538], [8.724, 4.763, 15.794], [6.864, 6.171, 15.487], [3.688, 0.295, 13.219], [1.248, 0.766, 15.062], [4.672, 6.217, 17.799], [4.089, 9.05, 13.759], [4.768, 6.541, 14.531], [6.344, 0.967, 16.032], [3.259, 5.501, 14.453], [9.657, 5.034, 17.855], [7.212, 8.921, 14.345], [9.586, 10.025, 18.473], [7.714, 3.602, 17.897]]}, "structure_after_r2SCAN": {"cell_angstrom": [10.5, 10.5, 29.0], "elements": "O Si O O O Si Si Si Si O O Si O O Si O O Si O O O Si O O O O O Si Si Si O O O O O Si O Si O Si O O O Si Si O O O Si Si O O Si O Si O O O O O O Si O O Si O O O O O O Si Hf O O Hf O Hf O Hf O O Hf O Hf O O O O O Hf Hf Hf O O Hf O O O Hf O Hf O Hf O O O O Hf Hf Hf Hf O Hf O O O Hf O O O O O Hf O Hf O O O O Hf O O O O Hf O O O O O Hf O O O O O O Ca O Ca Ga Ca O O O O Ga Ca Ga Ga O", "tags": "000101101000011110101101111000110100010111000001100111101000011001010111222211211122221111112221221122221111221112222112212122111112211121222211111111111111111111", "positions_angstrom": [[9.705, 2.914, 5.503], [5.353, 4.503, 6.914], [2.316, 9.972, 6.027], [6.191, 3.43, 10.75], [0.91, 6.389, 7.843], [7.847, 3.325, 15.901], [6.819, 9.984, 11.125], [0.956, 6.766, 6.244], [0.063, 7.011, 11.222], [6.154, 0.969, 8.109], [7.594, 1.298, 5.941], [10.492, 2.656, 8.653], [0.578, 3.699, 7.557], [7.378, 8.679, 10.339], [4.829, 2.531, 11.134], [1.346, 7.143, 10.233], [1.99, 9.951, 10.579], [9.18, 1.547, 6.279], [5.434, 10.126, 10.274], [6.654, 5.392, 6.534], [1.332, 3.398, 11.798], [0.655, 9.97, 11.819], [1.204, 1.643, 9.031], [9.93, 0.385, 12.842], [3.458, 1.276, 14.598], [4.842, 1.389, 12.256], [9.25, 2.908, 12.212], [7.882, 5.614, 7.54], [3.874, 9.891, 6.564], [2.011, 6.292, 9.029], [10.387, 5.467, 11.854], [6.53, 6.156, 10.319], [5.508, 2.968, 6.396], [2.595, 5.672, 12.53], [10.183, 0.298, 5.93], [0.75, 9.684, 6.493], [4.953, 0.424, 5.861], [7.76, 7.236, 9.81], [9.308, 1.839, 7.878], [2.503, 4.473, 11.431], [10.224, 10.485, 10.475], [3.904, 3.738, 11.65], [0.666, 5.363, 5.421], [6.073, 1.426, 6.543], [3.725, 6.947, 6.726], [9.153, 5.271, 6.695], [5.13, 4.514, 8.535], [2.364, 4.922, 9.86], [10.309, 3.872, 11.455], [10.303, 4.247, 6.236], [4.221, 5.457, 6.269], [10.017, 3.569, 9.892], [1.003, 0.07, 9.46], [7.617, 1.482, 13.55], [6.336, 4.609, 9.652], [3.804, 10.355, 8.128], [7.785, 0.783, 11.119], [2.442, 7.147, 5.79], [4.506, 8.368, 6.489], [0.769, 9.697, 8.126], [0.193, 8.203, 6.027], [8.724, 1.358, 12.34], [6.438, 9.531, 12.613], [7.91, 7.113, 8.19], [4.909, 0.551, 9.078], [0.205, 8.357, 12.132], [7.689, 4.542, 8.761], [4.297, 1.895, 9.738], [3.37, 6.848, 8.323], [1.791, 0.005, 12.92], [9.212, 6.952, 10.356], [7.723, 0.815, 15.0], [0.83, 6.349, 22.801], [0.822, 2.347, 21.233], [0.83, 4.872, 21.417], [4.328, 1.095, 22.814], [2.575, 0.994, 19.34], [3.862, 8.144, 15.31], [2.58, 5.198, 23.233], [0.962, 2.379, 18.881], [1.207, 1.155, 17.221], [8.365, 9.854, 15.002], [6.078, 3.758, 21.707], [6.08, -0.053, 23.24], [0.827, 1.092, 22.813], [7.826, 10.125, 21.419], [1.107, 3.896, 17.501], [6.337, 0.981, 18.77], [2.488, 6.384, 15.724], [4.44, 3.449, 17.576], [4.616, 2.253, 15.76], [4.263, 2.094, 19.134], [7.829, 6.348, 22.804], [4.325, 7.596, 21.226], [0.828, 10.127, 21.412], [6.065, 4.884, 18.175], [2.577, 2.389, 23.188], [7.824, 2.348, 21.228], [6.303, 3.492, 15.394], [2.423, 10.11, 17.725], [6.081, 7.638, 23.181], [7.828, 1.096, 22.812], [4.329, 10.123, 21.424], [2.578, 3.756, 21.712], [9.638, 6.486, 18.95], [2.6, 8.761, 19.555], [0.597, 8.997, 17.743], [5.948, 8.752, 19.366], [6.078, 9.01, 21.709], [9.578, 9.013, 21.698], [5.929, 9.883, 17.44], [2.803, 4.919, 17.157], [5.877, 8.649, 15.643], [4.329, 6.343, 22.808], [2.572, 7.641, 23.178], [9.571, 2.392, 23.19], [7.824, 7.598, 21.219], [0.79, 7.55, 19.168], [2.698, 3.494, 19.543], [9.58, 5.203, 23.231], [4.328, 4.872, 21.418], [7.446, 6.177, 17.461], [9.579, 7.643, 23.168], [4.264, 7.414, 19.084], [4.325, 2.344, 21.228], [2.577, 9.009, 21.704], [7.873, 9.106, 17.681], [9.495, 1.057, 18.728], [4.22, 0.852, 17.341], [6.082, 3.445, 19.64], [7.78, 7.47, 19.044], [9.58, -0.052, 23.229], [6.079, 5.196, 23.232], [9.472, 8.826, 19.685], [6.052, 6.239, 19.608], [7.907, 2.196, 19.182], [2.574, -0.054, 23.232], [2.324, 6.362, 18.644], [7.828, 4.875, 21.416], [0.831, 7.597, 21.215], [6.075, 2.389, 23.182], [9.577, 3.76, 21.712], [4.182, 8.726, 17.507], [9.62, 3.451, 19.532], [8.637, 1.886, 15.838], [2.434, 9.498, 15.798], [7.29, 7.154, 13.433], [3.376, 3.933, 15.34], [5.302, 7.401, 12.28], [8.71, 4.556, 15.441], [6.828, 5.918, 15.07], [3.626, 0.216, 13.053], [1.09, 0.681, 14.881], [4.572, 6.043, 17.518], [4.007, 8.95, 13.514], [4.7, 6.44, 14.283], [6.285, 0.817, 15.803], [3.187, 5.4, 14.227], [9.592, 4.887, 17.503], [7.15, 8.767, 14.157], [9.505, 9.862, 18.131], [7.65, 3.466, 17.572]]}, "run_times": ["melt and quench of 2 cells with the learned potential PET-MAD, 64 runs (162 atoms): 1,924 to 5,153 s each on 4 vCPUs (AMD EPYC, Intel Xeon).", "r²SCAN relaxation, 127 runs (162 atoms): 104 to 951 s each on 16 vCPUs (AMD EPYC, Intel Xeon).", "HSE06 single point, 4 runs (162 atoms): 453 to 1,264 s each on 16 vCPUs (AMD EPYC, Intel Xeon)."]}